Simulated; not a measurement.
{"formula": "AcMg3P3", "space_group": "R-3", "property": "spin–orbit splittings at the band edges", "method": {"name": "r²SCAN with spin–orbit coupling", "program": "dft", "known_error": "In our tests on 11 semiconductors with no atom heavier than tellurium, r²SCAN's split-off energies were typically 5% under the measured ones (in Carrier and Wei, arXiv:cond-mat/0403409), while its gaps are usually too narrow, and its spin splittings have had only one test against measurement (Sakano et al., arXiv:1205.3005)."}, "notes": ["The bands, and so the gap, were made self-consistent with spin–orbit coupling, with no atom moved.", "The crystal has an inversion, which with time reversal keeps every level twofold, so no band's spins are split.", "Coordinates of k are in the reciprocal axes of the conventional cell.", "The remaining notes are on the crystal's structure and ground state.", "The gap in r²SCAN+rVV10 is typically 20 to 30% too narrow, by our tests."], "values": {"r²SCAN_gap_without_the_coupling_eV": 1.72, "r²SCAN_gap_with_the_coupling_eV": 1.71, "valence_top_at": "Γ", "conduction_bottom_at": "near k = (0, 0.5, 0.73)", "valence_split_off_energy_eV": 0.11, "valence_spin_splitting_meV": 0, "valence_spin_splitting_coefficient_α_eV_Å": 0, "conduction_spin_splitting_meV": 0, "conduction_spin_splitting_coefficient_α_eV_Å": 0}, "structure": {"cell": {"a": 7.454, "c": 21.722}, "sites": [["Ac", "6c", 0, 0, 0.1668], ["Mg", "18f", 0.0074, 0.3165, 0.6227], ["P", "18f", 0.0042, 0.3518, 0.4105]], "relaxed_in": "r²SCAN+rVV10", "starting_structure": "a calculated one from the Alexandria database"}, "ground_state": {"method": "r²SCAN+rVV10", "program": "dft", "energy_above_hull_meV_per_atom": 39, "magnetic_order": "none"}, "notes_on_the_results": {"notes": ["Without the coupling, the valence edge at Γ has three levels within 106 meV. With it, the second pair of levels there lies 99 meV lower than the first, and the third 180 meV lower. That fits one threefold level which the crystal field has split, with a split-off energy of 106 meV, though the levels' orbitals weren't examined.", "Without the coupling, the conduction edge isn't a threefold level that lies clear of the other bands, so it gets no split-off energy."]}, "run_times": {"this_property": ["r²SCAN single point, 2 runs (14 atoms): 14 s (3×3×3 k-mesh) and 21 s (100 k-points) on 4 vCPUs (Intel Xeon).", "r²SCAN single point with band energies, 2 runs (14 atoms, 3×3×3 k-mesh): 10 s (bands at 54 k-points) and 17 s (bands at 51 k-points) on 16 vCPUs (Intel Xeon).", "r²SCAN single point with band energies (14 atoms, 3×3×3 k-mesh, bands at 30 k-points): 26 s on 4 vCPUs (Intel Xeon).", "r²SCAN+SOC single point with band energies (14 atoms, 3×3×3 k-mesh, with a search for the band edges over many further k-points): 8.6 min on 16 vCPUs (Intel Xeon).", "Together these used 2.5 vCPU-hours."]}}